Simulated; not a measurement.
{"formula": "CuGaCl4", "space_group": "Pna2_1", "property": "orbital make-up of the electronic states", "method": {"name": "r²SCAN, with Löwdin's projections of the states", "program": "our DFT code", "known_error": "In our tests on 61 crystals, our DFT code and VASP agreed within 0.05 eV on a centre and 1 point on a share nine times in ten, but another choice of orbitals often changes a share by 10 to 60% of itself, and typically moves a centre by 0.1 eV, or by 0.3 for an early metal's d and 0.7 for a metal's p."}, "notes": ["Our DFT code projects the states on free atoms' orbitals, made orthogonal by Löwdin's method, and our own script averages over energy, so counts and shares are approximate.", "A shell's centre is the mean energy of the middle 80% of its filled states, over all its element's atoms, and its marks are the means around their 10% and 90% points. Its count includes its share of the bonds, so a formally empty shell has one too.", "Energies are from the valence-band top, and states are counted down to −12 eV, or −17 for Ga 4s, Ga 4p and Cl 3p. A shell may have gaps between its marks, so its centre is a mean and needn't be a level. Weight in a distant band can pull a mark far out, and the centre too.", "The shares of the highest filled and the lowest empty state are means over any states that are degenerate with them. Those within 0.3 eV can differ, since a flatter band nearby can outweigh that state.", "The rest of the states lies in shells that aren't named, such as most elements' outer s, or in no orbital, as between the atoms. Most metals' empty p shells aren't projected on, so their neighbours' counts and shares take in part of that weight.", "The remaining notes are on the crystal's structure and ground state.", "r²SCAN puts Cu's and Ag's filled d levels too high, so such a compound's gap is typically 1 to 2 eV too narrow, and can close."], "values": {"filled_shells": {"Cu 3d": {"electrons_per_atom": 9.8, "centre_eV": -0.37, "lower_mark_eV": -2.3, "upper_mark_eV": -0.1}, "Ga 4s": {"electrons_per_atom": 0.9, "centre_eV": -9.72, "lower_mark_eV": -16.8, "upper_mark_eV": -6.7}, "Ga 4p": {"electrons_per_atom": 1.5, "centre_eV": null, "lower_mark_eV": null, "upper_mark_eV": -4.0}, "Cl 3p": {"electrons_per_atom": 5.4, "centre_eV": -3.95, "lower_mark_eV": -5.9, "upper_mark_eV": -2.5}}, "shares_within_0.3_eV_of_the_valence_band_top_percent": {"Cu 3d": 84, "Cl 3p": 13, "Ga 4p": 1, "the rest": 2}, "shares_within_0.3_eV_of_the_conduction_band_bottom_percent": {"Ga 4s": 39, "Cl 3p": 26, "Ga 4p": 1, "Cu 3d": 1, "the rest": 34}, "shares_of_the_highest_filled_state_percent": {"Cu 3d": 81, "Cl 3p": 17, "the rest": 1}, "shares_of_the_lowest_empty_state_percent": {"Ga 4s": 37, "Cl 3p": 23, "the rest": 39}}, "structure": {"cell": {"a": 12.838, "b": 7.704, "c": 6.152}, "sites": [["Cu", "4a", 0.1633, 0.0077, 0], ["Ga", "4a", 0.0872, 0.7578, 0.4958], ["Cl", "4a", 0.0744, 0.2516, 0.8801], ["Cl", "4a", 0.0924, 0.7578, 0.8529], ["Cl", "4a", 0.1644, 0.9933, 0.3745], ["Cl", "4a", 0.1665, 0.5248, 0.3737]], "relaxed_in": "r²SCAN", "starting_structure": "a calculated one from the Materials Cloud three-dimensional crystals database, as copied in the data set Massive Atomic Diversity"}, "ground_state": {"method": "r²SCAN", "program": "our DFT code", "energy_above_hull_meV_per_atom": 0, "magnetic_order": "none"}, "notes_on_the_results": {"notes": ["Part of Ga 4p lies far down, among the s bands, which pull its lower mark down to −16.9 eV, and can pull its centre too, which comes out at −9.05 eV, so neither is given as a value."]}, "run_times": {"this_property": ["Our DFT code, r²SCAN single point with density of states (24 atoms, 48 k-points, 360-point k-mesh for the density of states): 2.3 min on 16 vCPUs (AMD EPYC)."]}}